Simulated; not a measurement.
{"formula": "BaP2", "space_group": "P2_1/c", "property": "Bader charges", "method": {"name": "r²SCAN+rVV10, with Bader's analysis of the density", "program": "our DFT code", "known_error": "In our tests on over 100 crystals, our DFT code's and VASP's mean charges of an element differed by 0.01 e in the median, and by about 0.3 e at most, in perchlorates, where our DFT code's match a calculation with all the electrons."}, "notes": ["A Bader charge is not an oxidation state: in a salt it's usually smaller, and in an alloy it also counts how the atoms share the space.", "Our own script averages the atoms' charges, and gives any maximum of the density on a bond between two like atoms of a non-metal or metalloid to those atoms."], "caution": "The crystal's structure or ground state is in some doubt; see the notes after the results.", "structure": {"cell": {"a": 6.373, "b": 12.168, "c": 7.71, "beta": 126.72}, "sites": [["Ba", "2a", 0, 0, 0], ["Ba", "4e", 0.273, 0.161, 0.6663], ["P", "4e", 0.1765, 0.7054, 0.3478], ["P", "4e", 0.3196, 0.6261, 0.9685], ["P", "4e", 0.432, 0.6077, 0.3047]], "relaxed_in": "r²SCAN+rVV10", "starting_structure": "a calculated one from the Materials Project"}, "values": {"mean_charges_e": {"Ba": 1.37, "P": -0.69}, "mean_basin_volumes_Å3": {"Ba": 27.1, "P": 26.4}}, "ground_state": {"method": "r²SCAN+rVV10", "program": "our DFT code", "energy_above_hull_meV_per_atom": 0, "magnetic_order": "none"}, "notes_on_the_results": {"notes": ["The remaining notes are on the crystal's structure and ground state.", "At its size, the gap in r²SCAN+rVV10 is typically 20 to 40% too narrow, by our tests, and can be under half the real one."]}, "run_times": {"this_property": ["Our DFT code, r²SCAN+rVV10 single point with Bader charges (18 atoms, 84 k-points): 8 s on 16 vCPUs (AMD EPYC)."]}}